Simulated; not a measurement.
{"formula": "BaCeCl6", "space_group": "C2/m", "property": "effective masses", "method": {"name": "r²SCAN+rVV10 without spin–orbit coupling or phonons, as the bare bands' conductivity masses, averaged over each edge's carriers at 300 K", "program": "The DFT code and BoltzTraP2 26.3.1"}, "notes": ["A carrier's mass is the harmonic mean over directions.", "The distance to the next band is the least at one k-point, among the states within 0.1 eV of the edge.", "A density-of-states mass gives the effective density of states at 300 K, and can lie under the conductivity mass where a band isn't parabolic.", "Values are capped at 50 mₑ. A heavier mass is only rough, and the interpolation's noise can make it far too light.", "Coordinates of k are in the reciprocal axes of the conventional cell.", "The remaining notes are on the crystal's structure and ground state.", "The gap of a halide in r²SCAN+rVV10 is typically 25 to 35% too narrow, by our tests."], "caution": "Some of these results are doubtful; see the notes after them.", "structure": {"cell": {"a": 8.401, "b": 8.522, "c": 7.255, "beta": 110.8}, "sites": [["Ba", "2a", 0, 0, 0], ["Ce", "2d", 0, 0.5, 0.5], ["Cl", "4i", 0.1868, 0, 0.4754], ["Cl", "8j", 0.099, 0.2964, 0.7936]], "relaxed_in": "r²SCAN+rVV10", "starting_structure": "a calculated one from the Alexandria database"}, "values": {"electron_mass_mₑ": "over 50", "electron_masses_by_direction_mₑ": {"along b": "over 50", "along a": "over 50", "normal to the ab plane": "over 50"}, "electron_density_of_states_mass_mₑ": 40, "effective_density_of_conduction_states_at_300_K_per_cm3": 6.4e+21, "conduction_bottom_at": "zone-boundary point k = (1, 0, −0.5)", "distance_to_the_next_conduction_band_eV": 0.14, "hole_mass_mₑ": 2.3, "hole_masses_by_direction_mₑ": {"at 9° from c": 1.9, "along b": 2.1, "at 9° from the normal to the bc plane": 3.5}, "hole_density_of_states_mass_mₑ": 3.6, "effective_density_of_valence_states_at_300_K_per_cm3": 1.7e+20, "valence_top_at": "near k = (0.32, 0, 0.1)", "distance_to_the_next_valence_band_eV": 0.06}, "ground_state": {"method": "r²SCAN+rVV10", "program": "dft", "energy_above_hull_meV_per_atom": 61, "magnetic_order": "none"}, "notes_on_the_results": {"notes": ["The conduction band comes within 0.02 eV of its bottom at a point near k = (0.32, 0, 0.1) too.", "Electrons, whose edge lies at the zone-boundary point k = (1, 0, −0.5): 1400 mₑ along b, 2100 along a and 16000 normal to the ab plane, with a harmonic mean of 2400. Their band comes within 0.02 eV of that edge at a point near k = (0.32, 0, 0.1), where the gap counts as direct. Their density-of-states mass, with all bands and valleys, is 40.4 mₑ. At the edge's own wavevector, the next band lies 0.17 eV higher. Among the states within 0.1 eV of the edge, that vertical distance falls to about 0.14 eV.", "The gap of these bands, 1.65 eV, is well under HSE06's with spin–orbit coupling, 2.90, so their edges may be other states than the real ones, or have other shapes.", "The conduction band may be cerium's 4f, which r²SCAN misplaces.", "The remaining notes are on the crystal's structure and ground state.", "The crystal's relaxation moved far from the starting structure."], "on_the_method": {"known_error": "We have no test on bands as narrow as its electrons', whose masses depend strongly on the functional, and whose real carriers often hop as small polarons."}}, "run_times": {"this_property": ["r²SCAN+rVV10 single point with band energies, 5 runs (8 atoms, 45 k-points): from 7 s (bands at 72 k-points) to 28 s (bands at 320 k-points) on 16 vCPUs (Intel Xeon), summing to 84 s.", "r²SCAN+rVV10 single point with band energies (8 atoms, 45 k-points, bands at 1 k-point): 7 s on 4 vCPUs (Intel Xeon).", "BoltzTraP2, band interpolation and Boltzmann transport (8 atoms, 13 bands, 482 irreducible k-points): 9 s on 4 vCPUs (AMD EPYC).", "Together these used 23 vCPU-minutes."]}}